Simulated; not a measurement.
{"formula": "La3TaO7", "space_group": "Cmcm", "property": "Seebeck coefficient against doping and temperature", "of": {"carriers": "electrons"}, "method": {"name": "Boltzmann equation at a constant relaxation time, on r²SCAN's bands with spin–orbit coupling", "program": "The DFT code and BoltzTraP2 26.3.1", "known_error": "In our only tests with gaps over 1 eV in r²SCAN, on three oxides and TiCoSb, whose gaps reach 2.2 eV, it fell short of all 14 measured coefficients, typically by a third."}, "notes": ["BoltzTraP2 interpolated the bands from 223 k-points that symmetry leaves distinct, and misses further points near the edges by about 1 meV.", "Each mass is that of one parabolic band with as many electrons and the same conductivity or Seebeck coefficient.", "While one sign of carrier conducts, the coefficient depends on how the relaxation time changes with energy, and not on its length. The second set of values has scattering in proportion to the density of states, which in doped crystals missed measurements by more, nearly always falling short, and sometimes had the wrong sign.", "The highest power factor is sought among the dopings of 10¹⁷ to 10²¹ per cm³ that give the coefficient the carriers' own sign, and leave the Fermi level within 0.5 eV of the gap.", "Doping only moves the Fermi level in the static crystal's bands, which is crude at 10²¹ per cm³. Phonon drag and polarons are left out, and whether the crystal can be so doped or so heated isn't calculated.", "The remaining notes are on the crystal's structure and ground state.", "In a wide-gap oxide of Ti, V, Nb, Ta, Mo or W, the gap in r²SCAN is typically 0 to 15% below the measured edge of absorption, by our tests."], "caution": "Some of these results are doubtful; see the notes after them.", "structure": {"cell": {"a": 11.198, "b": 7.58, "c": 7.778}, "sites": [["La", "4a", 0, 0, 0], ["La", "8g", 0.2269, 0.2982, 0.25], ["Ta", "4b", 0, 0.5, 0], ["O", "4c", 0, 0.4375, 0.25], ["O", "8g", 0.1301, 0.0246, 0.25], ["O", "16h", 0.1242, 0.315, 0.533]], "relaxed_in": "r²SCAN", "starting_structure": "a calculated one from the Materials Project"}, "values": {"net_doping_per_cm3": [1e+18, 1e+19, 1e+20, 1e+21], "seebeck_coefficient_microvolt_per_K": {"300 K": [-679, -481, -282, -87], "600 K": [-729, -530, -332, -131], "900 K": [-756, -557, -358, -157]}, "seebeck_coefficient_with_scattering_by_density_of_states_microvolt_per_K": {"300 K": [-679, -481, -284, -103], "600 K": [-749, -550, -352, -157], "900 K": [-774, -575, -377, -173]}, "seebeck_coefficient_by_axis_microvolt_per_K": {"a": {"300 K": [-640, -441, -241, -19], "600 K": [-666, -468, -267, -47], "900 K": [-691, -492, -293, -89]}, "b": {"300 K": [-648, -450, -249, -27], "600 K": [-672, -474, -273, -53], "900 K": [-692, -493, -294, -84]}, "c": {"300 K": [-684, -485, -287, -93], "600 K": [-734, -536, -337, -135], "900 K": [-760, -561, -362, -160]}}, "conductivity_over_relaxation_time_1e18_per_ohm_m_s": {"300 K": [0.015, 0.14, 1.4, 13], "600 K": [0.013, 0.13, 1.3, 12], "900 K": [0.012, 0.12, 1.2, 12]}, "conductivity_over_relaxation_time_by_axis_1e18_per_ohm_m_s": {"a": {"300 K": [0.003, 0.03, 0.29, 1.6], "600 K": [0.0018, 0.018, 0.17, 1.1], "900 K": [0.0012, 0.012, 0.12, 0.81]}, "b": {"300 K": [0.0021, 0.021, 0.2, 1.3], "600 K": [0.0014, 0.014, 0.13, 0.85], "900 K": [0.00096, 0.0095, 0.092, 0.64]}, "c": {"300 K": [0.038, 0.38, 3.8, 36], "600 K": [0.036, 0.36, 3.6, 35], "900 K": [0.035, 0.35, 3.5, 34]}}, "fermi_level_above_the_conduction_band_bottom_eV": {"300 K": [-0.15, -0.09, -0.03, 0.06], "600 K": [-0.34, -0.22, -0.1, 0.05], "900 K": [-0.54, -0.36, -0.18, 0.03]}, "conductivity_mass_in_electron_masses": {"300 K": [1.9, 1.9, 2.0, 2.1], "600 K": [2.1, 2.1, 2.1, 2.3], "900 K": [2.3, 2.3, 2.3, 2.4]}, "seebeck_mass_in_electron_masses": {"300 K": [4.2, 4.2, 4.1, 3.1], "600 K": [3.1, 3.1, 3.0, 2.5], "900 K": [2.5, 2.5, 2.5, 2.2]}, "highest_power_factor_over_relaxation_time_1e10_W_per_m_K2_s": {"300 K": 15, "600 K": 24, "900 K": 30}, "doping_at_that_power_factor_per_cm3": {"300 K": 3e+20, "600 K": 6e+20, "900 K": 7e+20}, "seebeck_coefficient_at_that_power_factor_microvolt_per_K": {"300 K": -176, "600 K": -181, "900 K": -184}, "gap_of_these_bands_eV": 3.95}, "ground_state": {"method": "r²SCAN", "program": "dft", "energy_above_hull_meV_per_atom": 0, "magnetic_order": "none"}, "notes_on_the_results": {"notes": ["The bands have a gap of 3.95 eV, against a gap of 3.98 eV without spin–orbit coupling. r²SCAN puts empty f bands too low and filled ones too high, so these results would be unreliable if the narrow f bands of La lay near a band edge, which this calculation doesn't tell.", "Within 0.3 eV of their bottom, the conduction bands have minima at Γ (one valley).", "The values without an axis are for grains of all orientations side by side. It can conduct under 5% as well along a and along b as it does at best, so the coefficient there is of little use."]}, "run_times": {"this_property": ["r²SCAN+SOC single point with band energies, 3 runs (22 atoms, 36 k-points): from 3.7 min (bands at 32 k-points) to 9.8 min (bands at 147 k-points) on 16 vCPUs, summing to 18 min.", "BoltzTraP2, band interpolation and Boltzmann transport (22 atoms, 24 bands, 223 irreducible k-points): 5 s on 4 vCPUs (Intel Xeon).", "BoltzTraP2, band interpolation and search for valleys (22 atoms, 24 bands, 223 irreducible k-points): 2 s on 4 vCPUs (Intel Xeon).", "Together these used 4.8 vCPU-hours."]}}